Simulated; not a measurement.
{"material": "amorphous Si₀.₇Be₀.₃O₁.₇ on monolayer MoS₂", "family": "amorphous insulators on monolayer channels", "design": {"channel": "MoS2", "host": "Si", "guest": "Be", "share": 0.3, "nitrogen": 0}, "what": "one periodic stack of amorphous Si₀.₇Be₀.₃O₁.₇ and monolayer MoS₂, with two interfaces", "formula": "Be15Mo12H8O89S24Si35", "method": "A stack is periodic, with one perfect trigonal prismatic sheet of 12 formula units between the two faces of a film of the insulator. The film was melted and quenched alone by the learned potential PET-MAD, with every mass set to 25 u, and four hydrogens on each face, which extra anions balance (two H₂O in an oxide). Restraints kept it within 21 Å, the anions apart, and each hydrogen on an anion near its face. That potential, with D3's dispersion, laid the sheet on the film and set the stack's height. Then r²SCAN+rVV10 relaxed its atoms for up to about eight steps at Γ, and r²SCAN at one other k-point lined up the sheet and the film's middle by the potentials at their atoms. The insulator's edges are medians over 6 cells of the glass alone, which PET-MAD quenched and r²SCAN relaxed. They are from PBE0 with 1/ε∞ of exact exchange, in one snapshot of PET-MAD's zero-point and 300 K vibrations. The sheet is cut from the 2H crystal, as r²SCAN+rVV10 relaxes that. Its edges are the free sheet's in HSE06, each moved as spin–orbit coupling moves r²SCAN's. The code is our DFT code, but for the crystal, the spin–orbit shifts and the glass's ε∞, which are VASP's.", "check_against_measurements": {"summary": "This method failed its check, against 20 barriers for holes by photoemission on MoS₂ and WS₂ of one or more layers. A change of insulator was 1.31 eV off (root mean square), where 0.5 was allowed and predicting no change gives 1.28. The values were 1.0 eV off, and the worst, one each of TiO₂ and ZnO, 2.5 eV. Three changes of channel on silica were 0.95 eV off, against 0.57. Six conduction edges by internal photoemission were from 0.4 eV too low to 1.4 eV too high. These figures are from before hydrogen was tethered to the anions in the melt. The channel's gap, which the barrier for electrons subtracts, is unchecked, as are the density, the permittivity and the bonds.", "properties": {}}, "caveats": ["The barriers rest on the dipoles of the film's faces, which the potential and the assumed amount of hydrogen set, and the standard errors leave that out. The potential feels no long-range field, and nothing keeps a film unpolarised. So a stack's barriers are for the film's middle, between faces whose own can differ by 2 eV. An insulator that is grown on a sheet may meet it quite differently, and its screening of the sheet's gap isn't included.", "A stack has a gap if r²SCAN gives it over 0.3 eV at its one k-point. The others are averaged in, and the mean is unsound if they are the majority.", "By our own rule, a cell is partly crystallised if its cations' strongest Bragg peak is over half a perfect crystal's. Glassy ones have 0.15 to 0.4 of it, and some lie between.", "The hybrid's gaps of these glasses can miss those of real films by about 2 eV either way. Silica's is 9.9 eV against a measured 8.9 (Afanas'ev and Stesmans, 2000).", "The quick quench leaves defects in some films, such as molecules of water, or silicon with under four anions."], "against_photoemission": "This very pair wasn't compared. In the check's SiO₂ on monolayer MoS₂, the insulator's conduction edge over the channel's valence edge is 1.41 eV above one group's measured value. In the check's SiO₂ on multilayer MoS₂, the insulator's conduction edge over the channel's valence edge is 0.97 eV above one group's measured value. This design may miss by another amount.", "this_stack": {"electron_barrier_ev": 3.456, "hole_barrier_ev": 3.503, "r2scan_gap_at_one_k_point_ev": 2.102}, "mean_of_all_stacks": {"electron_barrier_ev": 3.12, "hole_barrier_ev": 3.838, "percent_with_a_gap": 87.5}, "partly_crystallised": false, "strongest_bragg_peak_of_the_cations": 0.243, "closest_pair_across_without_hydrogen": {"atoms": "S–Be", "angstrom": 2.87}, "hydrogens_on_no_anion": 0, "oxygens_with_two_or_more_hydrogens": 1, "silicons_with_under_four_anions": 0, "quench_ps": 15.0, "structure_from_learned_potential": {"lattice_angstrom": [[11.0, 0.0, 0.0], [-5.5, 9.526, 0.0], [0.0, 0.0, 28.35]], "sites_fractional": [["Mo", 0.182, 0.6686, 0.0503], ["S", 0.8488, 0.3367, 0.9945], ["S", 0.8494, 0.3356, 0.104], ["Mo", 0.3491, 0.0026, 0.0498], ["S", 0.016, 0.668, 0.9954], ["S", 0.0146, 0.669, 0.1047], ["Mo", 0.1834, 0.1691, 0.0486], ["S", 0.8489, 0.8345, 0.9945], ["S", 0.8494, 0.837, 0.1042], ["Mo", 0.3488, 0.5015, 0.0498], ["S", 0.0166, 0.1695, 0.9937], ["S", 0.0182, 0.1698, 0.1028], ["Mo", 0.5161, 0.8359, 0.0499], ["S", 0.1836, 0.504, 0.9946], ["S", 0.1816, 0.5012, 0.1046], ["Mo", 0.5158, 0.3357, 0.0494], ["S", 0.183, 0.0012, 0.9945], ["S", 0.1822, 0.0036, 0.1042], ["Mo", 0.683, 0.6679, 0.0498], ["S", 0.3498, 0.3366, 0.9945], ["S", 0.3483, 0.3348, 0.1042], ["Mo", 0.8501, 0.0029, 0.0488], ["S", 0.5163, 0.6683, 0.9959], ["S", 0.516, 0.6691, 0.1043], ["Mo", 0.6824, 0.1698, 0.0491], ["S", 0.3486, 0.8349, 0.9961], ["S", 0.3493, 0.8363, 0.1051], ["Mo", 0.8483, 0.502, 0.0497], ["S", 0.515, 0.169, 0.9946], ["S", 0.5165, 0.1699, 0.1045], ["Mo", 0.0158, 0.8355, 0.0496], ["S", 0.6827, 0.5022, 0.9947], ["S", 0.6816, 0.5012, 0.1044], ["Mo", 0.0162, 0.3358, 0.0489], ["S", 0.6813, 0.0018, 0.9944], ["S", 0.6847, 0.0052, 0.1037], ["Si", 0.4197, 0.8126, 0.3715], ["O", 0.1898, 0.6374, 0.7678], ["Si", 0.0564, 0.5159, 0.7975], ["O", 0.8807, 0.1849, 0.5529], ["O", 0.0248, 0.4382, 0.348], ["Si", 0.7215, 0.258, 0.2667], ["O", 0.4153, 0.627, 0.7831], ["O", 0.7806, 0.3786, 0.6813], ["Be", 0.4966, 0.6419, 0.8957], ["Be", 0.5995, 0.0035, 0.5557], ["Si", 0.0187, 0.3259, 0.5655], ["Si", 0.6032, 0.8791, 0.4617], ["Be", 0.4313, 0.0313, 0.6268], ["O", 0.8624, 0.6331, 0.7255], ["O", 0.1309, 0.9566, 0.3419], ["O", 0.6399, 0.7535, 0.2831], ["O", 0.1935, 0.2144, 0.6622], ["O", 0.6245, 0.6198, 0.7418], ["Si", 0.5791, 0.242, 0.5945], ["O", 0.9554, 0.0428, 0.613], ["Si", 0.1634, 0.9134, 0.5977], ["O", 0.4442, 0.8512, 0.7376], ["O", 0.1417, 0.2364, 0.75], ["O", 0.7355, 0.601, 0.2088], ["O", 0.6753, 0.1969, 0.3194], ["Si", 0.4454, 0.2094, 0.4298], ["O", 0.2825, 0.0859, 0.4185], ["O", 0.295, 0.5204, 0.4742], ["O", 0.4494, 0.2095, 0.3246], ["O", 0.7511, 0.7994, 0.6409], ["O", 0.9228, 0.7318, 0.8898], ["O", 0.142, 0.2918, 0.5811], ["O", 0.415, 0.6699, 0.5514], ["O", 0.419, 0.5023, 0.617], ["O", 0.2851, 0.9245, 0.632], ["Si", 0.6552, 0.869, 0.6425], ["O", 0.4028, 0.771, 0.249], ["O", 0.2454, 0.7142, 0.3728], ["O", 0.1628, 0.6669, 0.4755], ["O", 0.2349, 0.2287, 0.3534], ["Be", 0.904, 0.8764, 0.6278], ["Si", 0.1093, 0.5033, 0.6532], ["Be", 0.5133, 0.624, 0.3238], ["O", 0.8882, 0.3744, 0.2654], ["O", 0.1733, 0.8239, 0.27], ["O", 0.6525, 0.8835, 0.2047], ["Be", 0.9823, 0.3255, 0.3936], ["O", 0.4543, 0.9886, 0.8993], ["O", 0.7831, 0.6428, 0.8136], ["O", 0.5933, 0.9596, 0.5063], ["O", 0.6183, 0.1326, 0.7325], ["O", 0.9269, 0.4475, 0.7599], ["O", 0.8081, 0.9052, 0.3539], ["Si", 0.8988, 0.5122, 0.7133], ["Si", 0.4678, 0.5258, 0.7613], ["O", 0.7599, 0.957, 0.4386], ["Si", 0.822, 0.9535, 0.7981], ["O", 0.4364, 0.2778, 0.8835], ["O", 0.9188, 0.1409, 0.1983], ["O", 0.4674, 0.712, 0.3486], ["Be", 0.9894, 0.17, 0.2467], ["O", 0.4933, 0.3154, 0.5738], ["O", 0.1517, 0.5837, 0.2866], ["Be", 0.8361, 0.3804, 0.6284], ["O", 0.4288, 0.731, 0.9019], ["Be", 0.4639, 0.44, 0.5801], ["O", 0.2055, 0.2472, 0.8399], ["O", 0.8462, 0.0175, 0.2701], ["O", 0.9439, 0.1113, 0.8088], ["O", 0.1669, 0.8474, 0.5475], ["O", 0.2004, 0.079, 0.5865], ["Si", 0.1418, 0.5114, 0.4764], ["O", 0.4679, 0.4699, 0.3207], ["Si", 0.7851, 0.6916, 0.7591], ["O", 0.3782, 0.4308, 0.7171], ["O", 0.4506, 0.955, 0.3414], ["Si", 0.0617, 0.8238, 0.3069], ["Si", 0.1657, 0.0774, 0.3814], ["Si", 0.8718, 0.0252, 0.3964], ["O", 0.0428, 0.4098, 0.4366], ["Si", 0.3565, 0.7368, 0.778], ["O", 0.4725, 0.4767, 0.5247], ["Si", 0.0351, 0.4097, 0.2893], ["Be", 0.8443, 0.0621, 0.5841], ["Si", 0.1113, 0.6145, 0.3427], ["O", 0.8564, 0.8625, 0.7596], ["O", 0.2351, 0.599, 0.6195], ["O", 0.4798, 0.2408, 0.4837], ["O", 0.4857, 0.8639, 0.4229], ["Be", 0.6369, 0.2293, 0.6929], ["O", 0.0755, 0.4503, 0.5289], ["Si", 0.1261, 0.1566, 0.6104], ["O", 0.4687, 0.3501, 0.4018], ["O", 0.8995, 0.1747, 0.3791], ["Si", 0.8046, 0.8708, 0.2994], ["O", 0.9825, 0.3876, 0.617], ["O", 0.0908, 0.3919, 0.8121], ["Si", 0.5265, 0.1254, 0.3476], ["O", 0.8035, 0.8741, 0.8483], ["O", 0.689, 0.1262, 0.2327], ["Si", 0.2172, 0.3241, 0.7033], ["O", 0.4582, 0.4224, 0.8043], ["O", 0.488, 0.604, 0.212], ["Be", 0.4817, 0.3387, 0.5185], ["O", 0.7412, 0.347, 0.588], ["O", 0.532, 0.1867, 0.6502], ["O", 0.5658, 0.7179, 0.4749], ["O", 0.9165, 0.8185, 0.2855], ["O", 0.5471, 0.1615, 0.4033], ["Si", 0.7778, 0.7191, 0.8618], ["Si", 0.3699, 0.3497, 0.8516], ["Si", 0.3608, 0.8223, 0.8828], ["O", 0.0111, 0.8339, 0.6216], ["O", 0.0806, 0.3007, 0.2743], ["Si", 0.4376, 0.5973, 0.5045], ["O", 0.0156, 0.5747, 0.8418], ["Si", 0.5333, 0.7523, 0.2363], ["Be", 0.173, 0.7646, 0.5108], ["O", 0.6385, 0.3352, 0.2473], ["O", 0.2013, 0.776, 0.8971], ["O", 0.0324, 0.5784, 0.6775], ["O", 0.0068, 0.6765, 0.3377], ["O", 0.6873, 0.97, 0.5951], ["Si", 0.0935, 0.2486, 0.8024], ["O", 0.6861, 0.9615, 0.7814], ["Si", 0.6064, 0.9822, 0.7356], ["Be", 0.0581, 0.6927, 0.8756], ["Si", 0.4069, 0.3244, 0.3482], ["O", 0.3743, 0.8219, 0.8255], ["O", 0.5201, 0.0791, 0.5769], ["O", 0.6818, 0.9667, 0.6884], ["O", 0.1428, 0.415, 0.6903], ["O", 0.3709, 0.4768, 0.8854], ["Si", 0.7672, 0.0396, 0.2204], ["O", 0.0236, 0.0398, 0.4094], ["Si", 0.3921, 0.6299, 0.6071], ["Be", 0.2579, 0.7476, 0.262], ["O", 0.6375, 0.6452, 0.8918], ["O", 0.4888, 0.762, 0.6401], ["H", 0.5697, 0.5903, 0.2083], ["H", 0.713, 0.509, 0.2207], ["H", 0.8047, 0.6672, 0.2305], ["H", 0.5555, 0.3135, 0.2656], ["H", 0.4255, 0.1862, 0.8781], ["H", 0.939, 0.7755, 0.9206], ["H", 0.5539, 0.024, 0.8996], ["H", 0.2803, 0.4704, 0.8879]]}, "structure_after_r2scan": {"lattice_angstrom": [[11.0, 0.0, 0.0], [-5.5, 9.526, 0.0], [0.0, 0.0, 28.35]], "sites_fractional": [["Mo", 0.2129, 0.6732, 0.0501], ["S", 0.8799, 0.3408, 0.9942], ["S", 0.8796, 0.3396, 0.1046], ["Mo", 0.3799, 0.0068, 0.0498], ["S", 0.0459, 0.6725, 0.9951], ["S", 0.0458, 0.6734, 0.105], ["Mo", 0.2136, 0.1734, 0.049], ["S", 0.8802, 0.8398, 0.9943], ["S", 0.8797, 0.8409, 0.1044], ["Mo", 0.3794, 0.5065, 0.0498], ["S", 0.0472, 0.1742, 0.9937], ["S", 0.0478, 0.1734, 0.1037], ["Mo", 0.5463, 0.8401, 0.0496], ["S", 0.2133, 0.5075, 0.9945], ["S", 0.2125, 0.5058, 0.1049], ["Mo", 0.5465, 0.3403, 0.0494], ["S", 0.2138, 0.0061, 0.9942], ["S", 0.2132, 0.0073, 0.1046], ["Mo", 0.7133, 0.6727, 0.0494], ["S", 0.3801, 0.3408, 0.9944], ["S", 0.3796, 0.3397, 0.1047], ["Mo", 0.8804, 0.0077, 0.0488], ["S", 0.5459, 0.6727, 0.995], ["S", 0.5473, 0.6734, 0.1044], ["Mo", 0.713, 0.1741, 0.0491], ["S", 0.3789, 0.8395, 0.9956], ["S", 0.3802, 0.8402, 0.1053], ["Mo", 0.8792, 0.5063, 0.0497], ["S", 0.5456, 0.1735, 0.9944], ["S", 0.5471, 0.1741, 0.1046], ["Mo", 0.0469, 0.8403, 0.0497], ["S", 0.7132, 0.5062, 0.9941], ["S", 0.7125, 0.5061, 0.1045], ["Mo", 0.0465, 0.34, 0.0493], ["S", 0.7121, 0.0066, 0.9939], ["S", 0.7142, 0.0084, 0.1036], ["Si", 0.4052, 0.8107, 0.372], ["O", 0.1891, 0.6345, 0.766], ["Si", 0.0559, 0.5155, 0.7966], ["O", 0.8786, 0.183, 0.5519], ["O", 0.0123, 0.4388, 0.3478], ["Si", 0.7065, 0.2565, 0.2671], ["O", 0.4166, 0.6294, 0.7844], ["O", 0.7772, 0.3755, 0.6811], ["Be", 0.5008, 0.6405, 0.8951], ["Be", 0.5925, 0.0014, 0.5562], ["Si", 0.0155, 0.3241, 0.5651], ["Si", 0.5906, 0.8774, 0.4616], ["Be", 0.4256, 0.0297, 0.6285], ["O", 0.8586, 0.632, 0.7236], ["O", 0.1135, 0.9554, 0.3427], ["O", 0.6251, 0.7559, 0.283], ["O", 0.1929, 0.2143, 0.6622], ["O", 0.6211, 0.6158, 0.7422], ["Si", 0.5735, 0.2392, 0.5952], ["O", 0.9521, 0.0442, 0.6136], ["Si", 0.1585, 0.9118, 0.5992], ["O", 0.4415, 0.85, 0.7371], ["O", 0.1432, 0.233, 0.7506], ["O", 0.708, 0.5963, 0.21], ["O", 0.6602, 0.1946, 0.3196], ["Si", 0.4302, 0.206, 0.4303], ["O", 0.2669, 0.0838, 0.419], ["O", 0.289, 0.5164, 0.4741], ["O", 0.4337, 0.2066, 0.3255], ["O", 0.7468, 0.8005, 0.641], ["O", 0.9283, 0.7345, 0.8885], ["O", 0.1396, 0.2913, 0.581], ["O", 0.408, 0.6665, 0.5515], ["O", 0.4201, 0.5037, 0.6173], ["O", 0.2794, 0.9237, 0.634], ["Si", 0.6509, 0.8701, 0.6423], ["O", 0.3894, 0.7779, 0.2507], ["O", 0.2309, 0.713, 0.3726], ["O", 0.1612, 0.6674, 0.4758], ["O", 0.2208, 0.2282, 0.354], ["Be", 0.9002, 0.8788, 0.6287], ["Si", 0.1035, 0.4977, 0.6534], ["Be", 0.4983, 0.6223, 0.3239], ["O", 0.8724, 0.3755, 0.2664], ["O", 0.1571, 0.8247, 0.2708], ["O", 0.6366, 0.8836, 0.2045], ["Be", 0.9719, 0.3283, 0.3934], ["O", 0.4574, 0.9893, 0.8977], ["O", 0.7869, 0.6425, 0.8124], ["O", 0.5823, 0.957, 0.5067], ["O", 0.6145, 0.132, 0.7333], ["O", 0.9243, 0.4489, 0.7596], ["O", 0.7945, 0.9094, 0.3531], ["Si", 0.8954, 0.5108, 0.7127], ["Si", 0.4639, 0.5252, 0.7617], ["O", 0.7459, 0.9575, 0.4379], ["Si", 0.8196, 0.9511, 0.7973], ["O", 0.434, 0.2728, 0.8821], ["O", 0.9051, 0.1408, 0.1964], ["O", 0.4536, 0.7103, 0.3493], ["Be", 0.9793, 0.173, 0.244], ["O", 0.4903, 0.3151, 0.5742], ["O", 0.1364, 0.585, 0.286], ["Be", 0.8316, 0.3763, 0.6284], ["O", 0.4364, 0.7329, 0.9001], ["Be", 0.4636, 0.4415, 0.5801], ["O", 0.2003, 0.2455, 0.8411], ["O", 0.8348, 0.0171, 0.2683], ["O", 0.9404, 0.1094, 0.8077], ["O", 0.1621, 0.844, 0.5493], ["O", 0.1963, 0.0774, 0.5867], ["Si", 0.1373, 0.5109, 0.4764], ["O", 0.4547, 0.4685, 0.3214], ["Si", 0.7829, 0.6901, 0.7583], ["O", 0.3728, 0.4365, 0.7167], ["O", 0.4362, 0.953, 0.3422], ["Si", 0.0448, 0.8229, 0.3076], ["Si", 0.1507, 0.0769, 0.3819], ["Si", 0.8583, 0.0275, 0.396], ["O", 0.0377, 0.4112, 0.4363], ["Si", 0.3545, 0.7359, 0.7778], ["O", 0.4689, 0.4761, 0.5246], ["Si", 0.0209, 0.4105, 0.2888], ["Be", 0.841, 0.0618, 0.5839], ["Si", 0.0968, 0.6149, 0.3423], ["O", 0.8528, 0.8608, 0.758], ["O", 0.2313, 0.593, 0.6204], ["O", 0.4646, 0.2354, 0.4843], ["O", 0.4703, 0.8597, 0.4238], ["Be", 0.633, 0.2287, 0.6937], ["O", 0.0717, 0.4495, 0.5289], ["Si", 0.1233, 0.1563, 0.6107], ["O", 0.4543, 0.3475, 0.4026], ["O", 0.8862, 0.1774, 0.3793], ["Si", 0.7905, 0.8723, 0.2989], ["O", 0.9775, 0.3844, 0.6164], ["O", 0.0875, 0.3894, 0.8104], ["Si", 0.5118, 0.1233, 0.3479], ["O", 0.8035, 0.8713, 0.8471], ["O", 0.6774, 0.1266, 0.2329], ["Si", 0.2131, 0.3222, 0.7038], ["O", 0.4514, 0.4185, 0.8038], ["O", 0.4626, 0.604, 0.2138], ["Be", 0.4738, 0.3361, 0.5192], ["O", 0.7359, 0.3404, 0.5881], ["O", 0.5273, 0.1858, 0.651], ["O", 0.5578, 0.7174, 0.4747], ["O", 0.8996, 0.8161, 0.2862], ["O", 0.5323, 0.159, 0.4037], ["Si", 0.7813, 0.7177, 0.8609], ["Si", 0.3661, 0.3458, 0.8516], ["Si", 0.3641, 0.8218, 0.8826], ["O", 0.0062, 0.8348, 0.6229], ["O", 0.0665, 0.3024, 0.2727], ["Si", 0.4314, 0.5949, 0.5045], ["O", 0.02, 0.5769, 0.8413], ["Si", 0.5171, 0.7557, 0.2369], ["Be", 0.1682, 0.763, 0.5117], ["O", 0.6217, 0.3317, 0.2476], ["O", 0.2053, 0.774, 0.8982], ["O", 0.0286, 0.5762, 0.6767], ["O", 0.9909, 0.6754, 0.3383], ["O", 0.6837, 0.9705, 0.5946], ["Si", 0.0911, 0.2463, 0.8024], ["O", 0.683, 0.9588, 0.7808], ["Si", 0.6031, 0.9816, 0.7358], ["Be", 0.0628, 0.6932, 0.8758], ["Si", 0.3929, 0.3229, 0.3489], ["O", 0.3694, 0.821, 0.8249], ["O", 0.5123, 0.0757, 0.578], ["O", 0.6778, 0.969, 0.6877], ["O", 0.1304, 0.4055, 0.6907], ["O", 0.3732, 0.4748, 0.8859], ["Si", 0.7544, 0.0397, 0.2192], ["O", 0.0089, 0.041, 0.4098], ["Si", 0.3889, 0.6282, 0.6073], ["Be", 0.2428, 0.7504, 0.2622], ["O", 0.6407, 0.6417, 0.8905], ["O", 0.4845, 0.7632, 0.6394], ["H", 0.5409, 0.5856, 0.2094], ["H", 0.6861, 0.5029, 0.2201], ["H", 0.7783, 0.6588, 0.2321], ["H", 0.5359, 0.3056, 0.2648], ["H", 0.4253, 0.1821, 0.8769], ["H", 0.9458, 0.7825, 0.9187], ["H", 0.5573, 0.0272, 0.897], ["H", 0.2828, 0.4662, 0.8922]]}, "definitions": "The barrier for holes is the channel's valence edge less the insulator's, and that for electrons is the insulator's conduction edge less the channel's. By our own rule, the glass's valence edge passes over one filled level for every 20 anions, which in oxides usually puts it 0.2 to 0.7 eV under the highest, and with nitrogen can put it further. Its conduction edge passes over up to as many empty levels that are spread over fewer than ten atoms.", "run_times": ["r²SCAN and HSE06 on the channel in our DFT code, 2 runs (3 to 12 atoms): 8 to 30 s each on 16 vCPUs (AMD EPYC, Intel Xeon).", "melt, quench and vibrations of the glass with PET-MAD, 6 runs (124 atoms): 3,229 to 3,577 s each on 4 vCPUs (AMD EPYC).", "r²SCAN relaxation of the glass in our DFT code, 6 runs (124 atoms): 152 to 653 s each on 16 vCPUs (AMD EPYC).", "levels of the glass in our DFT code, once with HSE06 and twice with dielectric-dependent PBE0, 6 runs (124 atoms): 196 to 462 s each on 16 vCPUs (AMD EPYC, Intel Xeon).", "melt and quench of the film with PET-MAD, 16 runs (147 atoms): 2,085 to 3,299 s each on 4 vCPUs (AMD EPYC).", "relaxation of the sheet on the film with PET-MAD and D3, 16 runs (183 atoms): 360 to 866 s each on 4 vCPUs (AMD EPYC).", "r²SCAN+rVV10 relaxation of the stack in our DFT code, 16 runs (183 atoms): 58 to 315 s each on 16 vCPUs (AMD EPYC, Intel Xeon)."]}